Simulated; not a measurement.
{"material": "amorphous B₅₈Si₄₂ oxynitride with 7% N", "nominal_atomic_percent": {"B": 21.87, "N": 4.36, "O": 57.93, "Si": 15.84}, "how_its_cells_were_made": "The learned potential PET-MAD-S 1.6 cooled 6 melts of about 101 atoms (starting temperature 4000 to 4500 K) at 110 to 120 K/ps, with its pressure corrected to DFT's, to 45% of their starting temperature, and then to 300 K in a few ps. VASP, in r²SCAN+rVV10 without spin, then relaxed each glass's atoms and volume at 0 K. Springs kept the hot anions from pairing. So fast a quench leaves more disorder than a real glass has, and the composition may really crystallise or unmix.", "caution": "Some of these results are doubtful; see the notes after them.", "cells": 6, "density": {"method": "The volume that VASP's r²SCAN+rVV10 gave after the learned potential's quench.", "known_error": "It was 4% from the measured density (root mean square) in 45 oxide glasses and dense films.", "caution": "Some of these results are doubtful; see the notes after them.", "g_per_cm3": 2.07, "notes_on_the_results": {"caution": ["In cell 1, 8.6% of the volume lies over 2.2 Å from any atom, where another cell of this glass has 2%. Such holes can put the density, the conductivity and the dielectric constants far under a dense film's."]}}, "thermal_conductivity": {"method": "Calculated by the harmonic theory of Allen and Feldman, in r²SCAN+rVV10 without spin, by our plane-wave PAW DFT code. That relaxed each cell's atoms again at its volume, to 0.003 eV/Å, and found its force constants by perturbation theory, at 500 eV and Γ. They were interpolated to 4×4×4 wavevectors, with the long-ranged forces of the Born charges. A mode's diffusivity sums its couplings to the others by the heat flux, and we gave that sum's delta function a Gaussian's standard deviation of 1.8 to 1.9 meV, which is four spacings of the lower half of the modes. The modes have Bose–Einstein statistics, and the structure is frozen at every temperature. Anharmonicity, the long free paths of sound waves, any electrons' heat and a film's interfaces are left out.", "known_error": "It usually reads low, and it failed its check on films. For about 55 bulk oxide glasses at room temperature, it gave a median 0.8 of the measured value, and 0.65 to 1.1 for eight in ten. About a quarter of those were measured as diffusivities, which we multiplied by our own heat capacities. For 19 oxide and nitride films the median was 0.8 too, but that range was 0.5 to 1.6, and it predicted the changes between one laboratory's films no better than assuming none. In–Zn and In–Ga–Zn oxides read 0.45 to 0.75, and no oxide of Hf or Zr could be checked. Other temperatures are nearly unchecked, and the cold values can be much lower still, as Si₃N₄'s was at 100 K.", "numerical_tests": "In tests on three to fourteen oxide cells each, other k-points, a higher cutoff or HSE06 moved the value at 300 K by under 2%. Twice the atoms moved Al₂O₃'s by 2%, and SiO₂'s by −1 ± 8%. VASP's force constants, with our own sum, agreed within 3% in two cells.", "cautions": ["Some of these results are doubtful; see the notes after them."], "at_300_k_w_per_m_k": 0.732, "its_standard_error_over_the_cells": 0.03, "by_cell_at_300_k_w_per_m_k": {"1": 0.62, "2": 0.789, "3": 0.718, "4": 0.817, "5": 0.68, "6": 0.769}, "thermal_diffusivity_at_300_k_mm2_per_s": 0.44, "by_temperature_w_per_m_k": {"100 K": 0.359, "150 K": 0.493, "200 K": 0.593, "250 K": 0.671, "300 K": 0.732, "400 K": 0.824, "500 K": 0.888, "600 K": 0.934}, "notes_on_the_results": {"cautions": ["In cell 3, some interpolated modes away from Γ are imaginary, and are left out."]}}, "minimum_thermal_conductivity": {"method": "Cahill and Pohl's formula, for comparison, with the speeds of sound from Voigt's averages of VASP's r²SCAN+rVV10 elastic constants. For those a learned potential proposed how the ions follow a strain.", "known_error": "For about 75 oxides and nitrides, the value at 300 K was a median 1.0 times the measured one, and 0.7 to 1.6 for eight in ten. Such cells' Young's moduli average about a fifth under the measured ones, so the speeds are probably a tenth low.", "longitudinal_and_transverse_speeds_km_per_s": [5.03, 2.9], "at_300_k_w_per_m_k": 0.96, "at_high_temperature_w_per_m_k": 1.1}, "thermodynamics": {"method": "Our harmonic sums over the same r²SCAN+rVV10 modes of our DFT code, at constant volume.", "known_error": "They weren't checked against measurements. They leave out anharmonicity, expansion, the glass transition and the configurational entropy.", "heat_capacity_j_per_g_k": {"100 K": 0.295, "150 K": 0.446, "200 K": 0.58, "250 K": 0.698, "300 K": 0.802, "400 K": 0.97, "500 K": 1.09, "600 K": 1.18}, "vibrational_entropy_at_300_k_j_per_k_and_mole_of_atoms": 13.3, "zero_point_energy_mev_per_atom": 120.0}, "vibrations": {"method": "Our sums over the same harmonic r²SCAN+rVV10 modes and Allen–Feldman diffusivities of our DFT code, with the cells pooled. A participation ratio is 1 where all atoms share a mode's energy equally.", "known_error": "They weren't checked against measurements. In four cells of various glasses, VASP's wavenumbers agreed within about 5 cm⁻¹ (root mean square). So small a cell describes the lowest band poorly, and overstates a localised mode's participation ratio.", "columns": ["per cent of the modes", "their mean diffusivity in mm²/s", "per cent of the conductivity at 300 K", "their mean participation ratio at Γ", "per cent of the infrared intensity at Γ, by the Born charges of every cell"], "by_wavenumber_per_cm": {"0 to 100": [7.0, 0.732, 21.6, 0.44, 0.0], "100 to 200": [10.5, 0.551, 23.6, 0.4, 0.1], "200 to 300": [9.1, 0.506, 17.3, 0.4, 0.3], "300 to 400": [9.6, 0.435, 14.0, 0.43, 2.0], "400 to 500": [8.9, 0.345, 9.0, 0.42, 3.6], "500 to 600": [6.3, 0.255, 4.0, 0.37, 2.9], "600 to 700": [8.7, 0.233, 4.0, 0.26, 3.5], "700 to 800": [6.0, 0.286, 2.8, 0.31, 2.8], "800 to 900": [4.7, 0.19, 1.1, 0.24, 4.0], "900 to 1000": [4.7, 0.139, 0.6, 0.18, 6.9], "1000 to 1100": [5.1, 0.156, 0.6, 0.17, 13.0], "1100 to 1200": [4.5, 0.14, 0.3, 0.14, 10.7], "1200 to 1300": [3.4, 0.13, 0.2, 0.13, 14.0], "1300 to 1400": [6.0, 0.3, 0.5, 0.18, 25.3], "1400 to 1500": [4.3, 0.371, 0.3, 0.18, 8.6], "1500 to 1600": [0.8, 0.28, 0.0, 0.11, 1.3], "1600 to 1700": [0.1, 0.125, 0.0, 0.05, 0.2], "1900 to 2000": [0.1, 0.025, 0.0, 0.02, 0.6], "2000 to 2100": [0.1, 0.043, 0.0, 0.02, 0.3]}}, "dielectric_response": {"method": "Perturbation theory in r²SCAN+rVV10 by our DFT code, on a shifted 2×2×2 mesh, with the ions' part from the harmonic modes at Γ. One soft mode can dominate that part in a cell, so these are medians over every cell.", "known_error": "These weren't themselves checked against measurements. In 356 oxide cells both constants were a median 2% above those of a method in VASP, whose static constant erred by about 25% against measured oxides. That one was 1.6 to 1.8 times too high for five of nine films with much La or Zr, and only 0.4 to 0.6 of the four highest measured constants, those of Nb₂O₅, SrTa₂O₆, LaLuO₃ and a bismuth borate.", "electronic_dielectric_constant": 2.24, "static_dielectric_constant": 3.73, "mean_born_charges_e": {"B": 2.18, "N": -1.83, "O": -1.59, "Si": 3.25}}, "notes_on_the_results": {"caution": ["In these cells, as last relaxed in r²SCAN+rVV10 by our DFT code, boron has only two neighbours within 2 Å at 3 of 132 sites. The learned potential's fast quench often leaves such atoms, which a real glass needn't have. In r²SCAN+rVV10, cells with them typically have a harmonic mode at 1,800 to 2,100 cm⁻¹, which cells without them lack."]}, "run_times": ["r²SCAN+rVV10 relaxation, perturbation theory with a field and Allen–Feldman sums in our DFT code, 6 runs (98 to 103 atoms): 348 to 483 s each on 16 vCPUs (AMD EPYC)."]}